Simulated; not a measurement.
{"formula": "La2(HPO3)3·2H2O", "space_group": "P-1", "property": "point defect", "of": {"defect": "La vacancy", "site": ["La", "2i", 0.3098, 0.7227, 0.5094]}, "method": {"name": "r²SCAN supercell at one k-point, searched from several starting structures in PBEsol, corrected for its size, and set against HSE06's band edges", "program": "VASP 6.6.1, with our DFT code for the band edges and the permittivity, and pydefect 0.10.1 for the correction"}, "notes": ["Only the nearest neighbours are listed, so longer bonds may be left out.", "The remaining notes are on the crystal's structure and ground state.", "The gap in r²SCAN is typically 20 to 30% too narrow, by our tests."], "caution": "Some of these results are doubtful; see the notes after them.", "values": {"stable_charges": null, "transition_levels": null, "formation_energy_with_fermi_level_at_valence_band_top_eV": null, "formation_energy_with_fermi_level_in_mid_gap_eV": null}, "structure": {"cell": {"a": 8.2, "b": 8.379, "c": 9.477, "alpha": 62.4, "beta": 68.06, "gamma": 75.33}, "sites": [["La", "2i", 0.0978, 0.0704, 0.1384], ["La", "2i", 0.3098, 0.7227, 0.5094], ["H", "2i", -0.026, 0.4762, 0.8701], ["H", "2i", 0.0671, 0.3905, 0.6113], ["H", "2i", 0.2608, 0.3277, 0.6034], ["H", "2i", 0.1714, 0.6117, 0.964], ["H", "2i", 0.2423, 0.3417, 0.3397], ["H", "2i", 0.4246, 0.5806, 0.1072], ["H", "2i", 0.4587, 0.8757, 0.8391], ["P", "2i", 0.1238, 0.2159, 0.3949], ["P", "2i", 0.3302, 0.9727, 0.7583], ["P", "2i", 0.5069, 0.3259, 0.8399], ["O", "2i", -0.0089, 0.8112, 0.4279], ["O", "2i", -0.0042, 0.7051, 0.7204], ["O", "2i", 0.0646, 0.6402, 0.0406], ["O", "2i", 0.1737, 0.4348, 0.5946], ["O", "2i", 0.1669, 0.0238, 0.884], ["O", "2i", 0.2273, 0.0472, 0.372], ["O", "2i", 0.2722, 0.8461, 0.7142], ["O", "2i", 0.3355, 0.2609, 0.9726], ["O", "2i", 0.3493, 0.8226, 0.1909], ["O", "2i", 0.4087, 0.1412, 0.6109], ["O", "2i", 0.4817, 0.4597, 0.6694]], "relaxed_in": "r²SCAN", "starting_structure": "a calculated one from the Materials Project"}, "ground_state": {"method": "r²SCAN", "program": "our DFT code", "energy_above_hull_meV_per_atom": 31, "magnetic_order": "none"}, "notes_on_the_results": {"notes": ["Charges from +1 to −3 were calculated, in a supercell of 92 atoms whose images lie 9.5 Å apart. There, at one mean-value k-point, away from Γ, VASP relaxed 68 defect structures with PBEsol, and then, with r²SCAN, the best at each charge that the defect held. A relaxation stops, often at its first step in the second functional, once it is predicted to gain under 4 meV more in the first or 8 meV in the second, and that gain is counted. One that runs out of steps may have up to 50 meV left. The size correction (after Kumagai and Oba) uses a static permittivity of 6.6 to 9.5 by axis. Of two sites it is on the one that is lowest at a charge of −3, by 0.15 eV in PBEsol. Its other charges were started only there, and on another site its levels may differ.", "The band edges are HSE06's, by our DFT code, 7.5 eV apart. Aligned by the mean electrostatic potential, HSE06's valence-band top lies 0.78 eV below r²SCAN's, and its conduction-band bottom 1.07 eV above r²SCAN's, whose gap is 5.62 eV with the supercell's settings. Unless it is said below, a deep level stays put while those edges move, so its depth changes by that edge's shift.", "The defect's levels aren't settled, since at a charge of −1 a run didn't finish or didn't settle, and at a charge of +1 the whole cell rearranged.", "The study goes on without counting those runs of the defect, so none of the numbers below is settled. The perfect crystal itself may gain by the distortion that one of the defect's states sets off. As the Fermi level rises through the gap, the defect's charge goes from +1 to 0, then −2, then −3. (+1/0) lies 1.11 eV above the valence-band top and 6.36 eV below the conduction-band bottom. (0/−2) isn't settled: it comes out 1.82 eV above the valence-band top and 5.65 eV below the conduction-band bottom, but would move towards the trapped hole's level by as much as that one is too deep, divided by its change of charge. The crossing (0/−3) doesn't depend on that, and lies 2.20 eV above the valence-band top. (−2/−3) lies 2.97 eV above the valence-band top and 4.50 eV below the conduction-band bottom: its hole traps itself on a single O (one with 1 La and 1 P neighbours). That comes from the closed shell's own orbital, counted from the band edge, which avoids the self-interaction that spreads such a carrier. This level moves with that edge, so HSE06's shift is no part of its depth.", "At a charge of −3, one H atom nearby moves 1.2 Å towards the site, and then has 1 O at 0.98 Å, while 2 other H atoms move 0.6 to 0.7 Å. At a charge of 0, with one unpaired electron and 77% of the atoms' spin on one O, one H atom nearby moves 5.3 Å, into the empty site, and then has 1 O at 1.02 Å, and two O have formed a bond of 1.35 Å. At a charge of +1, one H atom nearby moves 5.5 Å, into the empty site, and then has 1 O at 1.02 Å, and 3 atoms have between them formed 2 O–O bonds of 1.43 to 1.47 Å. At a charge of −2 the defect has the trapped hole. 70% of its orbital is on one O, with 22% on another O nearby. The first O's bond to P, of 1.51 Å, lengthens by 0.05 Å, and its bond to La, of 2.57 Å, lengthens by 0.54 Å. The O moves 0.38 Å relative to those neighbours.", "Formation energy, not settled: 3.60 eV with the Fermi level in mid-gap (7.09 eV at the valence-band top and −7.60 eV at the conduction-band bottom), with a chemical potential, counted from the element at 0 K, of −6.88 eV for La, in equilibrium with solid PH₃ from our own calculations, solid (H₃PO₄)₂·H₂O from the Materials Project and solid LaPO₄ from the Materials Project. By these energies the crystal can't form from H₂ and O₂ at 1000 K and 1 bar (−0.71 eV for H and −1.10 eV for O), so, of the growths that its competing phases allow, the one that needs the least of those gases is taken, whether or not it is the best. Where the energy is below zero, the defect would form until it had moved the Fermi level. These energies put the crystal 31 meV per atom above its competing phases of other formulas, so it is taken as level with them, which narrows the chemical potentials' range or fixes them.", "At a charge of −2 the defect can capture an electron from the conduction-band bottom, which frees 4.50 eV. Its luminescence isn't settled, since its levels aren't, so these numbers are only for information. The atoms then move, by 4.1 amu^½ Å in mass-weighted distance, and give 1.60 eV to phonons, so the emission peaks at 2.90 eV. Of that relaxation, 0.46 eV is the correction for the cell's size, mostly for the ions' polarisation beyond it. The motion and its forces are only those within the cell. By the forces that set off that motion, the phonons' mean energy is 83 meV, and so the Huang–Rhys factor is 19. That makes the band 0.86 eV wide at half its height in the cold, and 0.90 eV at 300 K. The two states' parabolas cross 1.3 eV up, which is the classical barrier to capture without light. Any error in HSE06's gap passes into these energies.", "At a charge of +1 and −1 at least one starting structure didn't settle, or rearranged the whole cell, and is left out. At a charge of −1 or above, the vacancy's holes can bond the anions around it in many ways. So further starting structures brought those anions together, or moved one towards the empty site. The most promising new structures, if any, were also relaxed in r²SCAN, and count where it finds them clearly lower. A still lower one isn't ruled out. Much of the conduction-band bottom lies on La, whose 4f levels r²SCAN misplaces, so the defect's levels are less sure than usual.", "These further numbers aren't settled. Another state at a charge of +1 isn't counted, since the whole cell rearranged. If it is counted, then by r²SCAN's own states, at +1, 0, −1, −2 and −3, without the trapped one, (+1/−3) lies 2.81 eV above the valence-band top."], "on_the_method": {"known_error": "This sort of defect wasn't checked systematically, but donors' levels deeper than 0.1 eV were 0.4 eV from measured ones on average, and anion vacancies' 0.6 eV; formation energies were 0.5 eV off for Schottky and Frenkel pairs, nearly all in halides, and a like calculation of neutral oxygen vacancies was 0.8 eV off."}}, "run_times": {"this_property": ["Our DFT code, r²SCAN single point (46 atoms, 3×3×3 k-mesh): 11 s on 16 vCPUs (Intel Xeon).", "Our DFT code, HSE06 single point with band energies (46 atoms, 12 k-points, bands at 1 k-point): 3.2 min on 16 vCPUs (Intel Xeon).", "Our DFT code, r²SCAN single point with band energies (46 atoms, 48 k-points, bands at 4 k-points): 12 s on 16 vCPUs (Intel Xeon).", "Our DFT code, r²SCAN DFPT Γ-point phonons, permittivity and Born charges with their ground state (46 atoms, 3×3×3 k-mesh, further k-points of its own for the field's response): 5.6 min on 16 vCPUs (Intel Xeon).", "pydefect, finite-size charge corrections, 93 runs: 2 to 6 s each on 4 vCPUs, summing to 3.5 min.", "Its runs, timed or not, include those on the perfect crystal, and any on an element, but not those behind its hull of competing phases."]}}